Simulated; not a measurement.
{"formula": "PtS", "space_group": "P4_2/mmc", "property": "electronic permittivity and Born charges", "method": {"name": "HSE06 perturbation theory, with the ions held, on the structure from r²SCAN", "program": "dft", "known_error": "In our tests of HSE06 on 19 crystals without moments, the electronic permittivity was typically 2% from the measured one, and at worst 35% too low."}, "notes": ["The indices and the reflectance, at normal incidence, hold well below the gap and above the vibrations, and the polarisability is by Clausius and Mossotti's relation. A single permittivity is a mean over directions, and the single index and the reflectance follow from the mean electronic permittivity. The principal indices are listed lowest first, and the birefringence is their spread.", "Tensors have x along a and y in the plane of a and b, and a Born tensor is that of the atom at its site's listed position, with a row for each direction of the field.", "The structure's stability wasn't tested in HSE06.", "The values leave out spin–orbit coupling."], "caution": "Some of these results are doubtful; see the notes after them.", "structure": {"cell": {"a": 3.495, "c": 6.112}, "sites": [["Pt", "2c", 0, 0.5, 0], ["S", "2e", 0, 0, 0.25]], "relaxed_in": "r²SCAN", "starting_structure": "a measured one from the Crystallography Open Database"}, "values": {"electronic_permittivity": 10.4, "refractive_index": 3.23, "principal_refractive_indices": [3.042, 3.042, 3.581], "birefringence": 0.54, "reflectance_below_the_gap": 0.278, "electronic_polarisability_Å3_per_formula_unit": 6.76, "electronic_permittivity_tensor": [[9.25, 0, 0], [0, 9.25, 0], [0, 0, 12.8]], "born_charges_e": [{"site": "Pt", "mean": -0.3, "tensor": [[-1.51, 0, 0], [0, 0.84, 0], [0, 0, -0.22]]}, {"site": "S", "mean": 0.3, "tensor": [[0.34, 0, 0], [0, 0.34, 0], [0, 0, 0.22]]}]}, "ground_state": {"method": "r²SCAN", "program": "dft", "energy_above_hull_meV_per_atom": 0, "magnetic_order": "none"}, "notes_on_the_results": {"notes": ["Where the gap without exact exchange is narrow or closed, as it is here, HSE06's electronic permittivity can be far off.", "The remaining notes are on the crystal's structure and ground state.", "Learned potentials relaxed some other structures of this formula and put them higher, and DFT didn't calculate them, so one may still be lower.", "At its size, the gap in r²SCAN is typically 20 to 40% too narrow, by our tests, and can be under half the real one."]}, "run_times": {"this_property": ["HSE06 single point (4 atoms, 100 k-points): 18 s on 16 vCPUs (Intel Xeon).", "HSE06 DFPT permittivity and Born charges with their ground state (4 atoms, 100 k-points, 600-point k-mesh for the field's response in a reduced basis, 32-point k-mesh for the exact exchange in that response): 3.6 min on 16 vCPUs (AMD EPYC).", "Together these used 63 vCPU-minutes."]}}